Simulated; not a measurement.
{"formula": "YPt5Al2", "space_group": "I4/mmm", "property": "relaxed structure and formation energy", "method": {"name": "r²SCAN", "program": "our DFT code", "known_error": "On alloys and other crystals with few anions or none in our tests, it missed measured formation enthalpies by 0.05 eV per atom and volumes by 1.5% on average."}, "notes": ["A learned potential took the relaxation's first steps, and DFT finished it. No distortion of lower symmetry was looked for, except any that an order of spins or orbitals brings, so the crystal may be unstable against one.", "The values with spin–orbit coupling rest on a further run, with no atom moved. All the others leave it out. In our tests on six compounds, our DFT code and VASP differed by 0.01 eV per atom on average in the coupling's effect on the formation energy.", "The hull is built from a list of measured and predicted phases of these elements, in the same method. Most of those were relaxed by a learned potential and then loosely by DFT, which in a few left the potential's cell as it was.", "In our tests the cohesive energies of 22 transition metals missed by 0.4 eV per atom on average, and a compound carries its elements' errors in proportion.", "The states at the Fermi level are averaged over about 0.1 eV.", "A label such as Pt1 counts that element's sites, in the structure's order.", "The formation energy is relative to hcp Y (ferromagnetic in r²SCAN, unlike the real metal; the moments lower it by about 40 meV per atom), fcc Pt and fcc Al.", "Our list of phases has no other structure of this formula, so none was compared."], "structure": {"cell": {"a": 4.095, "c": 15.064}, "sites": [["Y", "2a", 0, 0, 0], ["Pt", "2b", 0, 0, 0.5], ["Pt", "8g", 0, 0.5, 0.1442], ["Al", "4e", 0, 0, 0.2521]], "relaxed_in": "r²SCAN", "before_relaxation": {"source": "a calculated one from the Materials Cloud three-dimensional crystals database, as copied in the data set Massive Atomic Diversity", "space_group": "I4/mmm", "cell": {"a": 4.069, "c": 14.97}, "sites": [["Y", "2a", 0, 0, 0], ["Pt", "2b", 0, 0, 0.5], ["Pt", "8g", 0, 0.5, 0.1429], ["Al", "4e", 0, 0, 0.2521]]}}, "values": {"formation_energy_eV_per_atom": -1.141, "energy_above_hull_meV_per_atom": 0, "cohesive_energy_eV_per_atom": 6.1, "band_gap_eV": 0.0, "states_at_fermi_level_per_eV_per_atom": 0.2, "unenhanced_sommerfeld_coefficient_mJ_per_K2_per_mol_of_atoms": 0.46, "density_g_per_cm3": 14.7, "volume_Å3_per_atom": 15.79, "magnetic_order": "none", "formation_energy_with_spin_orbit_eV_per_atom": -1.098, "band_gap_with_spin_orbit_eV": 0.0, "states_at_fermi_level_with_spin_orbit_per_eV_per_atom": 0.2, "dimensions_of_bonding": 3, "is_polar": false, "nearest_neighbours_Å": {"Pt–Al": 2.58, "Y–Pt": 2.9}, "neighbours": {"Y": "12 Pt (4 at 2.90 and 8 at 2.99 Å) [cuboctahedron]", "Pt1": "4 Y at 2.90 Å and 8 Pt at 2.99 Å [cuboctahedron]", "Pt2": "4 Al (2 at 2.58 and 2 at 2.61 Å), 6 Pt (4 at 2.90 and 2 at 2.99 Å) and 2 Y at 2.99 Å", "Al": "8 Pt (4 at 2.58 and 4 at 2.61 Å) and 4 Al at 2.90 Å [distorted cuboctahedron]"}, "shortest_distances_of_other_pairs_Å": {"Y–Al": 3.8}, "lowest_mixture_of_other_formulas": [{"formula": "Y2Pt6Al", "space_group": "C2/m", "share_of_atoms": 0.562, "formation_energy_eV_per_atom": -1.156, "structure_is_from": "Alexandria"}, {"formula": "Pt5Al3", "space_group": "Pbam", "share_of_atoms": 0.25, "formation_energy_eV_per_atom": -0.96, "structure_is_from": "the Materials Project"}, {"formula": "PtAl", "space_group": "P2_13", "share_of_atoms": 0.188, "formation_energy_eV_per_atom": -1.11, "structure_is_from": "the Materials Project"}], "energy_above_that_mixture_meV_per_atom": -43}, "notes_on_the_results": {"notes": ["The relaxed crystal is itself among the listed phases, one built by analogy with a form of YPd₅Al₂.", "No lower state came from starting with parallel spins."]}, "run_times": {"relaxation_and_ground_state": ["Our DFT code, r²SCAN single point, 5 runs (8 atoms): from 4 s (243 k-points, light settings) to 27 s (243 k-points, spin-polarised, light settings) on 4 vCPUs, summing to 64 s.", "Our DFT code, r²SCAN relaxation (8 atoms, 400 k-points, 5 steps): 55 s on 4 vCPUs (Intel Xeon).", "Our DFT code, r²SCAN single point with band energies (8 atoms, 400 k-points, bands at 172 k-points): 23 s on 4 vCPUs (Intel Xeon).", "Our DFT code, r²SCAN single point with density of states (8 atoms, 147 k-points, 1,176-point k-mesh for the density of states): 8 s on 4 vCPUs (AMD EPYC).", "Our DFT code, r²SCAN+SOC single point with density of states (8 atoms, 147 k-points, 1,176-point k-mesh for the density of states): 36 s on 16 vCPUs (AMD EPYC).", "Together these used 20 vCPU-minutes."]}}